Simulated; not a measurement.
{"formula": "Ta14WMo", "space_group": "P4/mmm", "property": "Bader charges", "method": {"name": "r²SCAN, with Bader's analysis of the density", "program": "our DFT code", "known_error": "In our tests on over 100 crystals, our DFT code's and VASP's mean charges of an element differed by 0.01 e in the median, and by about 0.3 e at most, in perchlorates, where our DFT code's match a calculation with all the electrons."}, "notes": ["Sites are numbered by element in the order of the structure's list, and are given only where an element's atoms differ by 0.05 e or more.", "A Bader charge is not an oxidation state: in a salt it's usually smaller, and in an alloy it also counts how the atoms share the space.", "Our own script averages the atoms' charges, and gives any maximum of the density on a bond between two like atoms of a non-metal or metalloid to those atoms.", "Electrons between the atoms, as in an electride, count as an atom's unless the density has a maximum there.", "The values leave out spin–orbit coupling."], "values": {"mean_charges_e": {"Ta": 0.11, "W": -0.9, "Mo": -0.58}, "charges_of_unlike_sites_e": {"Ta1": 0.05, "Ta2": -0.02, "Ta3": 0.05, "Ta4": 0.02, "Ta5": 0.17}, "mean_basin_volumes_Å3": {"Ta": 17.5, "W": 20.3, "Mo": 18.5}}, "structure": {"cell": {"a": 6.562, "c": 6.579}, "sites": [["Ta", "1a", 0, 0, 0], ["Ta", "1c", 0.5, 0.5, 0], ["Ta", "2e", 0, 0.5, 0.5], ["Ta", "2f", 0, 0.5, 0], ["Ta", "8r", 0.2504, 0.2504, 0.2556], ["W", "1b", 0, 0, 0.5], ["Mo", "1d", 0.5, 0.5, 0.5]], "relaxed_in": "r²SCAN", "starting_structure": "a calculated one from the Alexandria database"}, "ground_state": {"method": "r²SCAN", "program": "our DFT code", "energy_above_hull_meV_per_atom": 24, "magnetic_order": "none"}, "run_times": {"this_property": ["Our DFT code, r²SCAN single point with Bader charges (16 atoms, 686 k-points): 37 s on 16 vCPUs (AMD EPYC)."]}}